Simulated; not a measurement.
{"formula": "C17H10Br2O4S", "space_group": "P-1", "property": "Bader charges", "method": {"name": "r²SCAN+rVV10, with Bader's analysis of the density", "program": "our DFT code", "known_error": "In our tests on over 100 crystals, our DFT code's and VASP's mean charges of an element differed by 0.01 e in the median, and by about 0.3 e at most, in perchlorates, where our DFT code's match a calculation with all the electrons."}, "notes": ["Sites are numbered by element in the order of the structure's list, and are given only where an element's atoms differ by 0.05 e or more.", "A Bader charge is not an oxidation state: in a salt it's usually smaller, and in an alloy it also counts how the atoms share the space.", "Our own script averages the atoms' charges, and gives any maximum of the density on a bond between two like atoms of a non-metal or metalloid to those atoms.", "The remaining notes are on the crystal's structure and ground state.", "In a crystal of molecules, the gap in r²SCAN+rVV10 was typically 35 to 45% narrower than by G₀W₀ in our tests."], "structure": {"cell": {"a": 6.786, "b": 10.221, "c": 11.558, "alpha": 89.95, "beta": 99.71, "gamma": 97.39}, "sites": [["C", "2i", 0.0144, 0.2092, 0.4775], ["C", "2i", 0.0396, 0.121, 0.3821], ["C", "2i", 0.0792, 0.9508, 0.1999], ["C", "2i", 0.0882, 0.9833, 0.8102], ["C", "2i", 0.1048, 0.8981, 0.7195], ["C", "2i", 0.1135, 0.5929, 0.3636], ["C", "2i", 0.1673, 0.7253, 0.548], ["C", "2i", 0.2094, 0.0548, 0.3907], ["C", "2i", 0.2184, 0.6298, 0.4701], ["C", "2i", 0.2278, 0.972, 0.3002], ["C", "2i", 0.2322, 0.6066, 0.0797], ["C", "2i", 0.2963, 0.7518, 0.652], ["C", "2i", 0.3308, 0.5585, 0.1834], ["C", "2i", 0.3435, 0.676, 0.0038], ["C", "2i", 0.3482, 0.3517, 0.8626], ["C", "2i", 0.4478, 0.3044, 0.966], ["C", "2i", 0.46, 0.4204, 0.7869], ["H", "2i", -0.0193, 0.6352, 0.3244], ["H", "2i", 0.0693, 0.589, 0.0568], ["H", "2i", 0.0962, 0.8845, 0.1301], ["H", "2i", 0.2059, 0.9969, 0.8868], ["H", "2i", 0.1854, 0.3342, 0.8415], ["H", "2i", 0.268, 0.7113, 0.9221], ["H", "2i", 0.3234, 0.0713, 0.4688], ["H", "2i", 0.3533, 0.5845, 0.5023], ["H", "2i", 0.385, 0.4562, 0.705], ["H", "2i", 0.4342, 0.7075, 0.6752], ["O", "2i", 0.0059, 0.4051, 0.2104], ["O", "2i", 0.1362, 0.225, 0.5697], ["O", "2i", 0.2713, 0.8339, 0.7354], ["O", "2i", 0.3221, 0.3977, 0.3568], ["S", "2i", 0.1876, 0.4724, 0.2806], ["Br", "2i", 0.2925, 0.2102, 0.0684], ["Br", "2i", 0.4604, 0.8853, 0.3117]], "relaxed_in": "r²SCAN+rVV10", "starting_structure": "a measured one from the Crystallography Open Database"}, "values": {"mean_charges_e": {"C": 0.09, "H": 0.11, "O": -1.29, "S": 2.65, "Br": -0.06}, "charges_of_unlike_sites_e": {"C1": 1.04, "C2": 0.01, "C3": 0.01, "C4": 0.02, "C5": 0.47, "C6": -0.24, "C7": 0.03, "C8": 0.03, "C9": 0.0, "C10": -0.1, "C11": -0.01, "C12": 0.53, "C13": -0.2, "C14": 0.03, "C15": 0.03, "C16": -0.12, "C17": 0.01, "H1": 0.14, "H2": 0.09, "H3": 0.08, "H4": 0.09, "H5": 0.07, "H6": 0.12, "H7": 0.12, "H8": 0.11, "H9": 0.1, "H10": 0.17, "O1": -1.39, "O2": -1.19, "O3": -1.19, "O4": -1.39}, "mean_basin_volumes_Å3": {"C": 10.5, "H": 6.2, "O": 16.8, "S": 6.9, "Br": 34.7}}, "ground_state": {"method": "r²SCAN+rVV10", "program": "our DFT code", "energy_above_hull_meV_per_atom": 307, "magnetic_order": "none"}, "notes_on_the_results": {"notes": ["The remaining notes are on the crystal's structure and ground state.", "Its volume ends 6% smaller than in the measured structure from which it began. The calculation leaves out thermal and zero-point expansion."]}, "run_times": {"this_property": ["Our DFT code, r²SCAN+rVV10 single point with Bader charges (68 atoms, 60 k-points): 82 s on 16 vCPUs (Intel Xeon)."]}}